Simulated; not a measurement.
{"formula": "TlCl4", "space_group": "C2/m", "property": "band gap", "method": {"name": "HSE06, without phonons or spin–orbit coupling, but for the values that name the coupling", "program": "dft", "known_error": "In our tests on 150 semiconductors to which it gave 1 to 4 eV, HSE06 missed the measured gap by 0.3 eV on average, and was up to about 1 eV too narrow in ionic ones."}, "notes": ["HSE06's band edges were sought on its k-mesh, at points where the ground state's bands lie at or near their edges, and where its own levels pointed to a narrower gap. So a place that symmetry doesn't fix is usually taken from those bands, and is only rough.", "The change that spin–orbit coupling makes to the gap is from HSE06 made self-consistent with it.", "Coordinates of k are in the reciprocal axes of the conventional cell."], "values": {"band_gap_eV": 3.0, "gap_type": "indirect", "valence_top_at": "near k = (0.32, 0, −0.31)", "conduction_bottom_at": "Γ", "least_direct_gap_eV": 3.11, "least_direct_gap_at": "Γ", "band_gap_with_spin_orbit_eV": 3.01, "least_direct_gap_with_spin_orbit_eV": 3.11}, "structure": {"cell": {"a": 6.583, "b": 11.387, "c": 8.793, "beta": 102.04}, "sites": [["Tl", "4g", 0, 0.1673, 0], ["Cl", "4i", 0.1059, 0, 0.8288], ["Cl", "4i", 0.3517, 0, 0.5085], ["Cl", "8j", 0.1277, 0.3239, 0.8256]], "relaxed_in": "r²SCAN+rVV10", "starting_structure": "a calculated one from the Open Quantum Materials Database"}, "ground_state": {"method": "r²SCAN+rVV10", "program": "dft", "energy_above_hull_meV_per_atom": 37, "band_gap_eV": 2.12, "band_gap_with_spin_orbit_eV": 2.13, "magnetic_order": "none"}, "run_times": {"this_property": ["HSE06 single point with band energies, 2 runs (10 atoms): 11 s (12 k-points, bands at 1 k-point) and 22 s (30 k-points, bands at 5 k-points) on 16 vCPUs (Intel Xeon).", "HSE06+SOC single point with band energies (10 atoms, 12 k-points, bands at 1 k-point): 52 s on 16 vCPUs (Intel Xeon).", "Together these used 23 vCPU-minutes."]}}